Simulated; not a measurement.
{"molecule": "TaCl5(PMe3)", "what": "How pentachloro(trimethylphosphine)tantalum ionises, takes up an electron and breaks into ions, in the gas", "formula": "C3H9Cl5PTa", "ligands": {"PMe3": "trimethylphosphine"}, "about": "Each species is calculated as one molecule in vacuum, in its lowest form found. Molecules are chosen to fill series, and some have never been made.", "series": ["The ions of MCl5(PMe3), in the gas", "The ions of TaCl5L (L neutral), in the gas", "Ions by the loss of Cl from MCl5(PMe3), in the gas", "Ions by the loss of Cl from TaCl5L (L neutral), in the gas", "Ions by the loss of PMe3 from MCl5(PMe3), in the gas", "Ions by the loss of L from TaCl5L (L neutral), in the gas"], "method": {"program": "PySCF 2.15.1, with density fitting. Our own code converges most of its orbitals, by direct minimisation, moves the atoms, and does some of its sums in a faster order.", "structures": "Relaxed in ωB97X-D3(BJ) and def2-TZVP (def2-SVP on C and H past 12 atoms), with core potentials beyond Kr, and with diffuse s and p functions for an anion. Differences of its forces gave the harmonic vibrations. Hirshfeld's charges and spins rest on spherical, spin-restricted Hartree–Fock atoms in their ground configurations, with fractional fillings.", "search": "A neutral's shapes, conformers and spins were searched with the learned potential OrbMol-v2, and then with DFT. Each ion was relaxed in its likely spins, first in def2-SVP, from the neutral's structure, from forms that the potential proposed and, with up to 8 atoms, from stretched and bent ones. It's the lowest form that any start reached, even if its bonds changed. Other isomers weren't searched for, and may lie lower. For TaCl5(PMe3)⁺, a low form with other bonds that the search had passed over was then tried in ωB97M-V. Whatever its spin, such a further form is given only if, with the shared terms, it's over 0.05 eV below the first in ωB97M-V, and below it in another functional too.", "energies": "Differences of single points on those structures, with all electrons and scalar relativity (X2C), in x2c-TZVPPall with diffuse s, p and d functions (on H, x2c-TZVPall with a diffuse s). Each electronic state is the lowest found in ωB97X-D3(BJ), and the other methods start from it. Open shells are unrestricted, and so is a singlet where that was found to lower it. The main method is ωB97M-V, whose VV10 term is added after convergence, and B2GP-PLYP is a double hybrid. Each species has the spin that is lowest in ωB97M-V, unless all three other functionals put another lower. PBE0, and r²SCAN more so, tend to spread a hole or an extra electron too widely, which makes such ions too stable. An anion counts only if it holds its electron, in ωB97M-V and at its own structure, since the energy of one that doesn't depends on the basis.", "shared_terms": "Every method's value includes the same spin–orbit shift, from two-component X2C with Boettger's screening, in a split-valence basis, with 30% exact and 70% non-collinear Slater exchange, whose spin part is scaled where a transition metal's spin would otherwise change. In tests that scaling itself lowered a state by up to 0.14 eV (2% of an ionisation energy), and which states had it isn't recorded. The shift can also miss much of a degenerate level's lowering, which matters most in small radicals of heavy metals. Adiabatic values and thresholds are for 0 K, with the same unscaled zero-point energies. Vertical ones have none. An affinity is positive where the anion lies below the neutral.", "neutrals_whose_search_was_refined_in_PBE0-D3(BJ)_in_dft": ["TaCl5(PMe3)", "TaCl5", "PMe3"]}, "checks_against_measurements": ["On 24 measured vertical ionisation energies of transition metals' compounds (d⁰ and d¹⁰ halides and oxides, metallocenes and two carbonyls), ωB97M-V is off by a mean of 0.22 eV (2.3%), which passes the limit of 5% that was set beforehand, as do its trends. It had no case like this one, so this counts as unchecked.", "On 23 measured adiabatic ionisation energies of transition metals' compounds (small oxides, carbonyls, Cp compounds and three monofluorides), ωB97M-V is off by a mean of 0.22 eV (2.9%), which passes the limit of 5% that was set beforehand, as do its trends. It had no case like this one, so this counts as unchecked.", "On 36 measured adiabatic electron affinities of transition metals' compounds (mostly oxides and carbonyls, with only two halides), ωB97M-V is off by a mean of 0.20 eV (9.8%), which passes the limit of 12% that was set beforehand, as do its trends. It had no case like this one, so this counts as unchecked.", "On 14 measured vertical detachment energies (two thirds of them of metal halides' closed-shell anions), ωB97M-V is off by a mean of 0.13 eV (2.7%), but that is too few to judge. It gave no value for 1 more. Its mean signed error is -2.0%, and its largest is 0.22 eV. Its differences between related molecules are 17% off, and 5 of the 5 that are clearly not zero have the right sign. The other methods' mean errors are PBE0-D3(BJ) 11.1% on 14, r²SCAN-D4 15.0% on 14, B2GP-PLYP-D3(BJ) 5.4% on 14, CCSD(T) 1.2% on 14.", "On 16 measured thresholds of dissociative ionisation (of halomethanes, three hydrides and three carbonyls), ωB97M-V is off by a mean of 0.25 eV (2.1%), which passes the limit of 3% that was set beforehand, as do its trends. It had no case like this one, so this counts as unchecked.", "Vertical affinities and the other thresholds have no check of their own."], "check_of_the_search": "120 of these molecules, of up to 25 atoms, were drawn at random and calculated again from other starts, with twice the search. Of 63 main-group ones, 59 kept their ionisation energies and adiabatic affinity within 0.05 eV (about 0.5% of an ionisation energy), and in 1 a value changed by over 0.2 eV or only one search found the ion. Of 57 with a transition metal, 54 kept their ionisation energies and adiabatic affinity within 0.05 eV (about 0.5% of an ionisation energy), and in none a value changed by over 0.2 eV or only one search found the ion.", "check_in_a_second_code": "Psi4 1.11 repeated ωB97M-V's single points for 56 small molecules drawn at random, from its own first guess and with no search for the electronic state. Of 99 adiabatic ionisation energies and affinities, 88 agree within 0.02 eV (about 0.2% of an ionisation energy, or 1% of an affinity), and 9 differ by over 0.1 eV. In 8 of those Psi4's total energies are the higher, as they would be if it stopped in a higher state. The median difference is 0.3 meV. ", "doubts": ["Some of these results are doubtful; see the notes after them."], "ionisation": {"vertical_ionisation_energy": {"eV": {"ωB97M-V": 9.69, "PBE0-D3(BJ)": 9.4, "r²SCAN-D4": 9.2, "B2GP-PLYP-D3(BJ)": 9.58}, "agreement": "They agree on its sign, and span 0.49 eV (5% of ωB97M-V's).", "of_which_eV": {"spin–orbit": -0.01}}, "adiabatic_ionisation_energy": {"the_ion_is": "loosely held pieces", "eV": {"ωB97M-V": 8.77, "PBE0-D3(BJ)": 8.61, "r²SCAN-D4": 8.48, "B2GP-PLYP-D3(BJ)": 8.81}, "agreement": "They agree on its sign, and span 0.33 eV (4% of ωB97M-V's).", "of_which_eV": {"zero-point": -0.06, "spin–orbit": 0.0}}, "the_ion's_relaxation_from_the_neutral's_structure_in_ωB97M-V_eV": -0.87, "the_orbital_that_is_emptied_in_ωB97M-V": {"percent_on": {"Cl 3p": 39, "P 3p": 34, "C 2p": 8, "P 3s": 6, "Ta 5d": 5, "H 1s": 5}, "rms_radius_Å": 2.4, "without_that_electron_it_is_a": "doublet"}, "notes": ["TaCl5(PMe3)⁺ has 1 stretched or broken Ta–P bond (3.83 Å). Without the long bond, its pieces are TaCl5 (Hirshfeld charge +0.23) and C3H9P (Hirshfeld charge +0.77).", "A spectrum is unlikely to show the adiabatic value, since that form is so unlike the neutral, and a barrier may lie between them.", "In ωB97M-V a doublet form of TaCl5(PMe3)⁺ with the neutral's bonds lies 0.09 eV higher at 0 K, and gives an ionisation energy of 8.86 eV."]}, "attachment": {"vertical_electron_affinity": {"eV": {"ωB97M-V": 2.05, "PBE0-D3(BJ)": 1.83, "r²SCAN-D4": 1.69, "B2GP-PLYP-D3(BJ)": 1.77}, "agreement": "They agree on its sign, and span 0.36 eV (18% of ωB97M-V's).", "of_which_eV": {"spin–orbit": 0.12}}, "adiabatic_electron_affinity": {"eV": {"ωB97M-V": 2.39, "PBE0-D3(BJ)": 2.13, "r²SCAN-D4": 2.03, "B2GP-PLYP-D3(BJ)": 2.1}, "agreement": "They agree on its sign, and span 0.36 eV (15% of ωB97M-V's).", "of_which_eV": {"zero-point": 0.04, "spin–orbit": 0.06}}, "anion's_vertical_detachment_energy": {"eV": {"ωB97M-V": 2.69, "PBE0-D3(BJ)": 2.44, "r²SCAN-D4": 2.28, "B2GP-PLYP-D3(BJ)": 2.38}, "agreement": "They agree on its sign, and span 0.41 eV (15% of ωB97M-V's).", "of_which_eV": {"spin–orbit": 0.07}}, "the_ion's_relaxation_from_the_neutral's_structure_in_ωB97M-V_eV": -0.36, "the_extra_electron's_orbital_in_the_relaxed_anion_in_ωB97M-V": {"percent_on": {"Ta 5d": 69, "Cl 3p": 23, "beyond the free atoms' filled and partly filled shells": 7}, "rms_radius_Å": 1.8, "without_that_electron_it_is_a": "singlet"}}, "breaking": {"a_threshold_is": "The least energy that an electron has to bring, for two parts at rest in their lowest forms. An ion can appear later than that, since no barrier or rate of breaking is calculated, and attachment happens only at the molecule's resonances, which aren't calculated either. A negative threshold means that the step gives out energy. To break a bond into neutrals or an ion pair, an electron usually has to excite the molecule first, which can take several eV more than the energy given. Only the breaks that are listed were calculated, and another, such as one within a ligand or the loss of H2 or HX, may need less.", "breaks": [{"parts": [{"species": "TaCl4(PMe3)", "name": "tetrachloro(trimethylphosphine)tantalum", "spins": {"TaCl4(PMe3)": "doublet", "TaCl4(PMe3)⁺": "singlet", "TaCl4(PMe3)⁻": "triplet"}, "in_ωB97M-V_eV": {"adiabatic ionisation energy": 6.59, "adiabatic electron affinity": 1.8}}, {"species": "Cl", "name": "chlorine atom", "spins": {"Cl": "doublet", "Cl⁺": "triplet", "Cl⁻": "singlet"}, "in_ωB97M-V_eV": {"adiabatic ionisation energy": 12.99, "adiabatic electron affinity": 3.59}}], "thresholds": [{"bond dissociation energy at 0 K": "TaCl5(PMe3) → TaCl4(PMe3) + Cl", "eV": {"ωB97M-V": 3.59, "PBE0-D3(BJ)": 3.69, "r²SCAN-D4": 3.85, "B2GP-PLYP-D3(BJ)": 3.82}, "agreement": "They agree on its sign, and span 0.26 eV (7% of ωB97M-V's).", "of_which_eV": {"zero-point": -0.06, "spin–orbit": -0.09}}, {"dissociative ionisation": "e⁻ + TaCl5(PMe3) → TaCl4(PMe3)⁺ + Cl + 2 e⁻", "eV": {"ωB97M-V": 10.18, "PBE0-D3(BJ)": 10.09, "r²SCAN-D4": 10.12, "B2GP-PLYP-D3(BJ)": 10.14}, "agreement": "They agree on its sign, and span 0.09 eV (1% of ωB97M-V's).", "of_which_eV": {"zero-point": -0.04, "spin–orbit": -0.05}, "dissociation_energy_of_TaCl5(PMe3)⁺_into_these_in_ωB97M-V_eV": 1.41}, {"dissociative ionisation": "e⁻ + TaCl5(PMe3) → TaCl4(PMe3) + Cl⁺ + 2 e⁻", "eV": {"ωB97M-V": 16.58, "PBE0-D3(BJ)": 16.67, "r²SCAN-D4": 16.87, "B2GP-PLYP-D3(BJ)": 16.7}, "agreement": "They agree on its sign, and span 0.29 eV (2% of ωB97M-V's).", "of_which_eV": {"zero-point": -0.06, "spin–orbit": -0.06}, "dissociation_energy_of_TaCl5(PMe3)⁺_into_these_in_ωB97M-V_eV": 7.81}, {"dissociative attachment": "e⁻ + TaCl5(PMe3) → TaCl4(PMe3)⁻ + Cl", "eV": {"ωB97M-V": 1.79, "PBE0-D3(BJ)": 2.01, "r²SCAN-D4": 2.2, "B2GP-PLYP-D3(BJ)": 2.19}, "agreement": "They agree on its sign, and span 0.41 eV (23% of ωB97M-V's).", "of_which_eV": {"zero-point": -0.09, "spin–orbit": -0.08}, "dissociation_energy_of_TaCl5(PMe3)⁻_into_these_in_ωB97M-V_eV": 4.18}, {"dissociative attachment": "e⁻ + TaCl5(PMe3) → TaCl4(PMe3) + Cl⁻", "eV": {"ωB97M-V": 0.01, "PBE0-D3(BJ)": 0.17, "r²SCAN-D4": 0.28, "B2GP-PLYP-D3(BJ)": 0.31}, "agreement": "They leave its sign open, as one is within 0.05 eV of zero, and span 0.30 eV.", "of_which_eV": {"zero-point": -0.06, "spin–orbit": -0.05}, "dissociation_energy_of_TaCl5(PMe3)⁻_into_these_in_ωB97M-V_eV": 2.39}, {"ion pair": "e⁻ + TaCl5(PMe3) → TaCl4(PMe3)⁺ + Cl⁻ + e⁻", "eV": {"ωB97M-V": 6.6, "PBE0-D3(BJ)": 6.57, "r²SCAN-D4": 6.55, "B2GP-PLYP-D3(BJ)": 6.63}, "agreement": "They agree on its sign, and span 0.08 eV (1% of ωB97M-V's).", "of_which_eV": {"zero-point": -0.04, "spin–orbit": -0.01}}]}, {"parts": [{"species": "TaCl5", "name": "tantalum pentachloride", "spins": {"TaCl5": "singlet", "TaCl5⁺": "doublet", "TaCl5⁻": "doublet"}, "in_ωB97M-V_eV": {"adiabatic ionisation energy": 10.29, "adiabatic electron affinity": 2.74}}, {"species": "PMe3", "name": "trimethylphosphine", "spins": {"PMe3": "singlet", "PMe3⁺": "doublet"}, "in_ωB97M-V_eV": {"adiabatic ionisation energy": 7.79}, "notes": ["No form of PMe3⁻ was found that holds its electron and lies less than 1 eV above PMe3, in ωB97X-D3(BJ) and without zero-point energy."]}], "thresholds": [{"bond dissociation energy at 0 K": "TaCl5(PMe3) → TaCl5 + PMe3", "eV": {"ωB97M-V": 1.42, "PBE0-D3(BJ)": 1.49, "r²SCAN-D4": 1.37, "B2GP-PLYP-D3(BJ)": 1.6}, "agreement": "They agree on its sign, and span 0.23 eV (16% of ωB97M-V's).", "of_which_eV": {"zero-point": -0.07, "spin–orbit": 0.01}}, {"dissociative ionisation": "e⁻ + TaCl5(PMe3) → TaCl5⁺ + PMe3 + 2 e⁻", "eV": {"ωB97M-V": 11.71, "PBE0-D3(BJ)": 11.61, "r²SCAN-D4": 11.45, "B2GP-PLYP-D3(BJ)": 11.84}, "agreement": "They agree on its sign, and span 0.39 eV (3% of ωB97M-V's).", "of_which_eV": {"zero-point": -0.07, "spin–orbit": 0.0}, "dissociation_energy_of_TaCl5(PMe3)⁺_into_these_in_ωB97M-V_eV": 2.93}, {"dissociative ionisation": "e⁻ + TaCl5(PMe3) → TaCl5 + PMe3⁺ + 2 e⁻", "eV": {"ωB97M-V": 9.21, "PBE0-D3(BJ)": 9.07, "r²SCAN-D4": 8.88, "B2GP-PLYP-D3(BJ)": 9.28}, "agreement": "They agree on its sign, and span 0.40 eV (4% of ωB97M-V's).", "of_which_eV": {"zero-point": -0.09, "spin–orbit": 0.01}, "dissociation_energy_of_TaCl5(PMe3)⁺_into_these_in_ωB97M-V_eV": 0.44}, {"dissociative attachment": "e⁻ + TaCl5(PMe3) → TaCl5⁻ + PMe3", "eV": {"ωB97M-V": -1.32, "PBE0-D3(BJ)": -1.01, "r²SCAN-D4": -0.98, "B2GP-PLYP-D3(BJ)": -0.87}, "agreement": "They agree on its sign, and span 0.45 eV (34% of ωB97M-V's).", "of_which_eV": {"zero-point": -0.11, "spin–orbit": -0.09}, "dissociation_energy_of_TaCl5(PMe3)⁻_into_these_in_ωB97M-V_eV": 1.06}, {"ion pair": "e⁻ + TaCl5(PMe3) → TaCl5⁻ + PMe3⁺ + e⁻", "eV": {"ωB97M-V": 6.47, "PBE0-D3(BJ)": 6.57, "r²SCAN-D4": 6.53, "B2GP-PLYP-D3(BJ)": 6.81}, "agreement": "They agree on its sign, and span 0.34 eV (5% of ωB97M-V's).", "of_which_eV": {"zero-point": -0.12, "spin–orbit": -0.09}}]}], "notes": ["In ωB97M-V the lowest dissociative ionisation here is e⁻ + TaCl5(PMe3) → TaCl5 + PMe3⁺ + 2 e⁻, at 9.21 eV. It's the lowest in the other methods too.", "In ωB97M-V the lowest dissociative attachment here is e⁻ + TaCl5(PMe3) → TaCl5⁻ + PMe3, at -1.32 eV. It's the lowest in the other methods too."]}, "structures": [{"species": "TaCl5(PMe3)", "spin": "singlet", "in_ωB97X-D3(BJ)": {"parts": [{"part": "Ta", "count": 1, "Hirshfeld_charge_e": 0.5}, {"part": "Cl", "count": 1, "distances_Å": {"Ta–Cl": 2.291}, "Hirshfeld_charge_e": -0.14}, {"part": "Cl", "count": 3, "distances_Å": {"Ta–Cl": 2.324}, "Hirshfeld_charge_e": -0.16}, {"part": "Cl", "count": 1, "distances_Å": {"Ta–Cl": 2.342}, "Hirshfeld_charge_e": -0.17}, {"part": "PMe3", "count": 1, "distances_Å": {"Ta–P": 2.656}, "Hirshfeld_charge_e": 0.3}], "angles_degrees": {"Cl–Ta–Cl": [88, 90, 96, 97, 99, 164, 165], "Cl–Ta–P": [79, 83, 86, 175]}, "zero_point_energy_eV": 3.347, "atoms_Å": "Ta 0.000 0.000 0.000; Cl 1.046 -2.004 0.372; Cl 1.841 1.413 0.121; Cl -0.453 0.512 2.227; Cl -2.160 -0.877 -0.224; Cl 0.212 0.027 -2.320; C -0.458 3.741 -0.475; P -1.414 2.204 -0.443; C -2.707 2.501 0.790; C -2.307 2.194 -2.019; H -1.117 4.603 -0.662; H 0.056 3.868 0.488; H 0.304 3.678 -1.264; H -2.244 2.699 1.766; H -3.334 1.603 0.879; H -3.325 3.360 0.491; H -1.588 2.196 -2.849; H -2.913 1.280 -2.086; H -2.959 3.078 -2.091"}}, {"species": "TaCl5(PMe3)⁺", "spin": "doublet", "⟨S²⟩_in_ωB97M-V": 0.75, "starts_relaxed": {"by the learned potential": 19, "by DFT": 3}, "in_ωB97X-D3(BJ)": {"parts": [{"part": "Ta", "count": 1, "Hirshfeld_charge_e": 0.62, "Hirshfeld_spin": 0.01}, {"part": "Cl", "count": 1, "distances_Å": {"Ta–Cl": 2.237}, "Hirshfeld_charge_e": -0.02, "Hirshfeld_spin": 0.0}, {"part": "Cl", "count": 2, "distances_Å": {"Ta–Cl": 2.267}, "Hirshfeld_charge_e": -0.07, "Hirshfeld_spin": 0.0}, {"part": "Cl", "count": 1, "distances_Å": {"Ta–Cl": 2.278}, "Hirshfeld_charge_e": -0.08, "Hirshfeld_spin": 0.01}, {"part": "Cl", "count": 1, "distances_Å": {"Ta–Cl": 2.384}, "Hirshfeld_charge_e": -0.14, "Hirshfeld_spin": 0.1}, {"part": "PMe3", "count": 1, "distances_Å": {"Ta–P": 3.835}, "Hirshfeld_charge_e": 0.77, "Hirshfeld_spin": 0.86}], "angles_degrees": {"Cl–Ta–Cl": [87, 88, 89, 91, 94, 118, 121, 177], "Cl–Ta–P": [51, 64, 66, 127, 140]}, "zero_point_energy_eV": 3.291, "atoms_Å": "Ta 0.000 0.000 0.000; Cl 1.624 -0.181 1.527; Cl 0.939 -1.526 -1.388; Cl 0.098 1.596 -1.622; Cl -1.068 1.622 1.383; Cl -1.893 -1.250 0.172; C -2.936 3.710 -0.694; P -3.246 1.949 -0.607; C -4.488 1.559 0.621; C -3.706 1.297 -2.215; H -3.846 4.223 -1.047; H -2.662 4.083 0.302; H -2.112 3.905 -1.395; H -4.182 1.967 1.594; H -4.595 0.468 0.703; H -5.452 2.000 0.318; H -2.914 1.517 -2.945; H -3.849 0.209 -2.147; H -4.647 1.769 -2.543"}}, {"species": "TaCl5(PMe3)⁻", "spin": "doublet", "⟨S²⟩_in_ωB97M-V": 0.75, "starts_relaxed": {"by the learned potential": 19, "by DFT": 3}, "in_ωB97X-D3(BJ)": {"parts": [{"part": "Ta", "count": 1, "Hirshfeld_charge_e": 0.34, "Hirshfeld_spin": 0.74}, {"part": "Cl", "count": 1, "distances_Å": {"Ta–Cl": 2.381}, "Hirshfeld_charge_e": -0.31, "Hirshfeld_spin": 0.06}, {"part": "Cl", "count": 2, "distances_Å": {"Ta–Cl": 2.428}, "Hirshfeld_charge_e": -0.33, "Hirshfeld_spin": 0.07}, {"part": "Cl", "count": 1, "distances_Å": {"Ta–Cl": 2.392}, "Hirshfeld_charge_e": -0.23, "Hirshfeld_spin": 0.0}, {"part": "Cl", "count": 1, "distances_Å": {"Ta–Cl": 2.367}, "Hirshfeld_charge_e": -0.23, "Hirshfeld_spin": 0.0}, {"part": "PMe3", "count": 1, "distances_Å": {"Ta–P": 2.597}, "Hirshfeld_charge_e": 0.09, "Hirshfeld_spin": 0.06}], "angles_degrees": {"Cl–Ta–Cl": [89, 90, 92, 97, 101, 162, 175], "Cl–Ta–P": [77, 85, 88, 174]}, "zero_point_energy_eV": 3.311, "atoms_Å": "Ta 0.000 0.000 0.000; Cl 0.633 -2.278 0.274; Cl -0.536 0.233 2.357; Cl -2.306 -0.415 -0.485; Cl 0.527 -0.043 -2.370; Cl 2.054 1.105 0.399; C 0.232 3.777 -0.212; P -0.941 2.393 -0.362; C -2.268 2.865 0.788; C -1.679 2.673 -1.999; H -0.270 4.742 -0.389; H 0.675 3.761 0.793; H 1.044 3.635 -0.939; H -1.872 2.823 1.812; H -3.075 2.124 0.709; H -2.652 3.872 0.564; H -0.906 2.508 -2.763; H -2.471 1.929 -2.157; H -2.091 3.691 -2.083"}}], "notes_on_the_results": {"doubts": ["ωB97M-V lies 0.31 eV outside the other functionals' range for e⁻ + TaCl5(PMe3) → TaCl5⁻ + PMe3, so the main value is unsure. In smaller compounds of transition metals where it did so, CCSD(T) usually lay towards the others."]}, "run_times": ["ωB97X-D3(BJ) relaxations of a neutral species, with its vibrations, and its single points in four functionals and with spin–orbit coupling, and its ions at that structure, its Hartree–Fock orbitals and its dipole in small fields, in PySCF, 2 runs (18 to 19 atoms): 1,630 to 1,899 s each on 16 vCPUs (AMD EPYC).", "search over the ions' shapes, conformers and spins, with the learned potential OrbMol-v2, 4 runs (6 to 19 atoms): 26 to 117 s each on 4 vCPUs (AMD EPYC).", "ωB97X-D3(BJ) relaxations of a cation, with its vibrations, and its single points in four functionals and with spin–orbit coupling, in PySCF, 2 runs (18 to 19 atoms): 1,239 to 2,754 s each on 16 vCPUs (AMD EPYC).", "ωB97X-D3(BJ) relaxations of an anion, with its vibrations, and its single points in four functionals and with spin–orbit coupling, in PySCF, 2 runs (18 to 19 atoms): 2,409 to 2,880 s each on 16 vCPUs (AMD EPYC).", "ωB97X-D3(BJ) relaxations of a cation, with its vibrations, and its single points in four functionals and with spin–orbit coupling, in PySCF, 2 runs (6 to 19 atoms): 1,371 to 1,575 s each on 8 vCPUs (AMD EPYC).", "search over shapes, conformers and spins, with the learned potential OrbMol-v2 (18 atoms): 68 s on 4 vCPUs (AMD EPYC).", "ωB97X-D3(BJ) relaxations of a neutral species, with its vibrations, and its single points in four functionals and with spin–orbit coupling, and its ions at that structure, its Hartree–Fock orbitals and its dipole in small fields, in PySCF, 2 runs (1 to 13 atoms): 20 to 248 s each on 4 vCPUs (AMD EPYC).", "ωB97X-D3(BJ) relaxations of a cation, with its vibrations, and its single points in four functionals and with spin–orbit coupling, in PySCF, 2 runs (1 to 13 atoms): 14 to 298 s each on 4 vCPUs (AMD EPYC).", "ωB97X-D3(BJ) relaxations of an anion, with its vibrations, and its single points in four functionals and with spin–orbit coupling, in PySCF (1 atoms): 13 s on 4 vCPUs (AMD EPYC).", "ωB97X-D3(BJ) relaxations of a neutral species, with its vibrations, and its single points in four functionals and with spin–orbit coupling, and its ions at that structure, its Hartree–Fock orbitals and its dipole in small fields, in PySCF (6 atoms): 1,146 s on 8 vCPUs (AMD EPYC).", "ωB97X-D3(BJ) relaxations of an anion, with its vibrations, and its single points in four functionals and with spin–orbit coupling, in PySCF (6 atoms): 1,270 s on 8 vCPUs (AMD EPYC).", "ωB97X-D3(BJ) relaxations of an anion, in PySCF (13 atoms): 48 s on 4 vCPUs (AMD EPYC)."]}